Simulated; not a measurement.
{"conductor": "Rh (fcc)", "boundary": "Σ5 (001) twist boundary", "disorientation_deg": 36.9, "guest": "Zn", "series": ["The resistance that guests add to the Σ5 (001) twist boundary of Rh (fcc)", "The resistance that Zn adds to conductors' grain boundaries"], "method": "Landauer transmission at zero bias between two semi-infinite perfect crystals, from plane-wave PAW DFT in our DFT code, in r²SCAN, PBEsol and LAK (the meta-GGA of Lebeda, Aschebrock and Kümmel), all on one structure. The junction's potential comes from a slab of 140 atoms, with about 15 Å or more of each crystal, k-points that span 38 Å or more, a Gaussian smearing of 0.1 eV and no search for lower electronic states. Each crystal's potential comes from a bulk run of its own. The plane waves fade out smoothly around 450 eV in r²SCAN, 360 eV in PBEsol and 570 eV in LAK. The conductance per area, G, is averaged over the electrons' energies at 300 K, with the atoms at rest, and is summed over 450 inequivalent k-points in r²SCAN, which the program refined. With G₁ and G₂ the perfect crystals' ballistic conductances, the specific resistance is 1/G − (1/G₁ + 1/G₂)/2, a formula that takes the arriving electrons' directions to be randomised. 1 fΩ m² is 10⁻¹⁵ Ω m². Those sizes and methods are of the cell with 2.77 guests per nm². The clean boundary has the same cutoffs, in its own repeat.", "structure_found_by": "The clean boundary is flat, ordered and at 0 K. 1,241 trials on interatomic potentials, ranked by the learned potential PET-MAD, proposed its forms. r²SCAN relaxed the best in a periodic bicrystal, whose boundaries are about 15 Å apart, and this is the lowest that ended soundly, or the simplest that ties with it. It was then set between two perfect crystals at r²SCAN's lattice, which were held at the offset of that bicrystal's grains, and r²SCAN relaxed the 23 Å between them again, in a slab with about 7 Å or more of each. At 1.38 guests per nm², a learned potential proposed the guest's sites, r²SCAN relaxed 11 of them, and the lowest sound one was taken. Each denser cell starts from that site in a smaller repeat, with no new search, so it needn't be the lowest form at its coverage, and whether it would form wasn't calculated. Every cell was relaxed as a bicrystal with guests at one of its two boundaries, whose grains could part and slide, and then between perfect crystals as the clean one was. The guests are an ordered array, and not a random one. The dilute guest had no moment over 0.1 μB, so no cell has spin.", "tests": "On 15 ordered grain boundaries in 11 conductors, 25 Å of each crystal in the slab changed the resistance by at most 0.5%. Relaxing a region about 10 Å thicker around each of those boundaries changed its resistance by at most 2%. As a second code, SIESTA with TBtrans repeated 200 of our smaller ordered boundaries in PBEsol, on the same structures and by the same formula. Of those, 95 had a guest, and 183 were drawn at random. It gave no result on 2 more. Our DFT code's whole resistance differed from SIESTA's by a median 1.3%, and by at most 20%. In seven null tests, in which the guest was the host's own atom in a shaken supercell, the resistance came within 1.5% of the clean boundary's, and our margin for a real change is twice that. Without the refined run, what the guests add in the main method moved by a median 0.2% of the clean boundary's resistance, and by at most 3%, in 51 cells of 19 cases. A null test at copper's coherent twin was then 3.6% off, so without that run the margin is 7% at a boundary that reflects under a tenth.", "lab_check": "We found no usable measurement of what a known amount of an impurity adds to a boundary's resistance. On elemental metals' clean boundaries this method missed its lab check, as in earlier studies, since real polycrystals resisted up to several times as much.", "the_dilute_site": {"about": "In r²SCAN, PBEsol and RPBE, on r²SCAN's structures, scaled to each method's lattice, at a fixed length and at 0 K. A negative energy favours the boundary over the guest's lowest site in the bulk. In 20 tests, twice the area moved such an energy by about 0.04 eV on average (3 to 6% of the mean size), and by 0.2 eV at most. The lab check above isn't of these energies.", "sort": "in place of Rh", "distance_from_the_boundary's_plane_A": 1.13, "segregation_energy_eV": {"r²SCAN": -0.21, "PBEsol": -0.26, "RPBE": -0.21}}, "by_coverage": [{"guests_per_nm2": 1.38, "guests'_spacing_along_their_rows_and_between_those_A": [8.5, 8.5], "doubts": ["Some of these results are doubtful; see the notes after them."], "results": {"r²SCAN": {"specific_resistance_fOhm_m2": 0.436, "conductance_per_fOhm_m2": 1.168, "perfect_crystal's_ballistic_conductance_per_fOhm_m2": 2.38, "percent_of_channels_reflected": 51.0, "percent_that_must_reflect_for_want_of_a_channel_at_the_same_wavevector_of_this_cell": 3.0, "program's_estimate_of_the_k_sum's_error_in_the_conductance_percent": 0.9}, "PBEsol": {"specific_resistance_fOhm_m2": 0.456, "conductance_per_fOhm_m2": 1.138, "perfect_crystal's_ballistic_conductance_per_fOhm_m2": 2.37, "percent_of_channels_reflected": 51.9, "percent_that_must_reflect_for_want_of_a_channel_at_the_same_wavevector_of_this_cell": 3.0, "program's_estimate_of_the_k_sum's_error_in_the_conductance_percent": 1.0}, "LAK": {"specific_resistance_fOhm_m2": 0.414, "conductance_per_fOhm_m2": 1.204, "perfect_crystal's_ballistic_conductance_per_fOhm_m2": 2.4, "percent_of_channels_reflected": 49.9, "percent_that_must_reflect_for_want_of_a_channel_at_the_same_wavevector_of_this_cell": 3.0, "program's_estimate_of_the_k_sum's_error_in_the_conductance_percent": 1.0}}, "clean_boundary's_specific_resistance_fOhm_m2": {"r²SCAN": 0.398, "PBEsol": 0.421, "LAK": 0.375}, "added_resistance_fOhm_m2": {"r²SCAN": 0.038, "PBEsol": 0.035, "LAK": 0.039}, "added_as_percent_of_the_clean": {"r²SCAN": 10, "PBEsol": 8, "LAK": 10}, "agreement": "All 3 methods with a value have it raise the resistance, by 8% to 10%.", "in_r²SCAN": {"guest's_neighbours_within_1.25_times_its_shortest_bonds_A": {"Rh": [2.47, 2.62, 2.63, 2.66, 2.66, 2.66, 2.67, 2.69, 2.7, 2.76]}, "widening_over_the_clean_boundary_A": -0.01, "grains'_slide_from_the_start_A": 0.06, "largest_change_in_a_distance_under_3.5_A_from_the_start_A": 0.04, "guest's_Bader_charge_e": 0.47}, "notes_on_the_results": {"doubts": ["In r²SCAN and PBEsol and LAK this cell or the clean one lacks the second, refined self-consistent run, so their difference is less sure."]}}, {"guests_per_nm2": 2.77, "guests'_spacing_along_their_rows_and_between_those_A": [6.0, 6.0], "doubts": ["Some of these results are doubtful; see the notes after them."], "results": {"r²SCAN": {"specific_resistance_fOhm_m2": 0.494, "conductance_per_fOhm_m2": 1.094, "perfect_crystal's_ballistic_conductance_per_fOhm_m2": 2.38, "percent_of_channels_reflected": 54.0, "percent_that_must_reflect_for_want_of_a_channel_at_the_same_wavevector_of_this_cell": 5.0, "program's_estimate_of_the_k_sum's_error_in_the_conductance_percent": 0.8}, "PBEsol": {"specific_resistance_fOhm_m2": 0.511, "conductance_per_fOhm_m2": 1.07, "perfect_crystal's_ballistic_conductance_per_fOhm_m2": 2.36, "percent_of_channels_reflected": 54.7, "percent_that_must_reflect_for_want_of_a_channel_at_the_same_wavevector_of_this_cell": 5.0, "program's_estimate_of_the_k_sum's_error_in_the_conductance_percent": 0.9}, "LAK": {"specific_resistance_fOhm_m2": 0.474, "conductance_per_fOhm_m2": 1.123, "perfect_crystal's_ballistic_conductance_per_fOhm_m2": 2.4, "percent_of_channels_reflected": 53.2, "percent_that_must_reflect_for_want_of_a_channel_at_the_same_wavevector_of_this_cell": 4.0, "program's_estimate_of_the_k_sum's_error_in_the_conductance_percent": 0.9}}, "clean_boundary's_specific_resistance_fOhm_m2": {"r²SCAN": 0.398, "PBEsol": 0.421, "LAK": 0.375}, "added_resistance_fOhm_m2": {"r²SCAN": 0.095, "PBEsol": 0.09, "LAK": 0.098}, "added_as_percent_of_the_clean": {"r²SCAN": 24, "PBEsol": 21, "LAK": 26}, "agreement": "All 3 methods with a value have it raise the resistance, by 21% to 26%.", "in_r²SCAN": {"guest's_neighbours_within_1.25_times_its_shortest_bonds_A": {"Rh": [2.48, 2.63, 2.63, 2.65, 2.65, 2.66, 2.67, 2.67, 2.7, 2.75]}, "widening_over_the_clean_boundary_A": -0.02, "grains'_slide_from_the_start_A": 0.2, "largest_change_in_a_distance_under_3.5_A_from_the_start_A": 0.18, "guest's_Bader_charge_e": 0.47}, "notes_on_the_results": {"doubts": ["In r²SCAN and PBEsol and LAK this cell or the clean one lacks the second, refined self-consistent run, so their difference is less sure."]}}], "the_boundary": {"about": "In r²SCAN, for the clean boundary in the periodic bicrystal. A bond joins atoms within 3.24 Å. An atom is disturbed if its neighbours lie, as a root mean square, over a tenth of the shortest bond from their places in either grain.", "lattice_constants_A": [3.801, 3.801, 3.801], "energy_J_m2": 1.203, "excess_volume_A3_per_A2": 0.25, "repeat's_area_A2": 36.1, "the_boundary's_plane_is": "no mirror or glide plane", "disturbed_atoms_per_nm2": 27.7, "net_bonds_missing_per_nm2": 22.2, "shortest_distances_A": {"bicrystal": {"Rh–Rh": 2.46}, "bulk": {"Rh–Rh": 2.69}}}, "structure_at_2.77_guests_per_nm2": {"guest's_place_among_the_atoms_between_counted_from_0": 33, "repeat_in_the_plane_A": [[6.0093, 0.0, 0.0], [0.0, 6.0093, 0.0]], "lower_crystal": {"fills_the_heights_below_A": 2.977, "vectors_A": [[-1.2019, 2.4037, 0.0], [-2.4037, -1.2019, 0.0], [1.8028, -0.6009, 1.9003]], "atoms_A": [["Rh", 4.807, 2.403, 7.728]]}, "atoms_between_A": [["Rh", 1.202, 3.605, 3.926], ["Rh", 4.807, 2.403, 3.924], ["Rh", 2.401, 1.201, 3.926], ["Rh", 0.0, -0.001, 3.926], ["Rh", 3.605, 4.808, 3.925], ["Rh", 3.004, 3.005, 5.817], ["Rh", 0.602, 1.802, 5.82], ["Rh", 4.206, 0.6, 5.82], ["Rh", 1.801, 5.409, 5.823], ["Rh", 5.408, 4.207, 5.818], ["Rh", 4.808, 2.407, 7.719], ["Rh", 3.605, 4.801, 7.723], ["Rh", -0.001, 0.005, 7.725], ["Rh", 2.409, 1.202, 7.724], ["Rh", 1.197, 3.605, 7.723], ["Rh", 4.206, 0.597, 9.621], ["Rh", 2.996, 3.004, 9.625], ["Rh", 5.41, 4.217, 9.626], ["Rh", 1.8, 5.41, 9.628], ["Rh", 0.611, 1.799, 9.628], ["Rh", 4.811, 2.407, 11.5], ["Rh", 3.59, 4.813, 11.528], ["Rh", 1.204, 3.618, 11.534], ["Rh", 2.395, 1.185, 11.547], ["Rh", 0.015, 0.008, 11.552], ["Rh", 3.042, 2.977, 13.331], ["Rh", 5.371, 4.198, 13.333], ["Rh", 4.218, 0.609, 13.358], ["Rh", 0.588, 1.853, 13.403], ["Rh", 1.776, 5.394, 13.591], ["Rh", 4.729, 2.215, 15.438], ["Rh", 3.561, 5.786, 15.607], ["Rh", 2.273, 3.43, 15.61], ["Zn", 1.168, 0.97, 15.642], ["Rh", 5.974, 4.618, 15.667], ["Rh", 4.13, 3.997, 17.439], ["Rh", 2.954, 1.61, 17.457], ["Rh", 5.329, 0.415, 17.462], ["Rh", 0.512, 2.803, 17.467], ["Rh", 1.749, 5.206, 17.5], ["Rh", 2.342, 3.391, 19.367], ["Rh", 5.927, 4.621, 19.364], ["Rh", 1.133, 1.015, 19.365], ["Rh", 4.747, 2.211, 19.372], ["Rh", 3.528, 5.812, 19.373], ["Rh", 0.524, 2.813, 21.262], ["Rh", 2.934, 1.609, 21.265], ["Rh", 1.74, 5.213, 21.266], ["Rh", 5.347, 0.398, 21.264], ["Rh", 4.133, 4.012, 21.276], ["Rh", 5.942, 4.61, 23.172], ["Rh", 4.737, 2.207, 23.169], ["Rh", 3.539, 5.814, 23.173], ["Rh", 2.333, 3.409, 23.172], ["Rh", 1.133, 1.006, 23.173], ["Rh", 1.733, 5.213, 25.067], ["Rh", 0.534, 2.808, 25.066], ["Rh", 5.339, 0.407, 25.065], ["Rh", 4.139, 4.011, 25.074], ["Rh", 2.936, 1.607, 25.065]], "upper_crystal": {"fills_the_heights_above_A": 26.015, "vectors_A": [[-2.4037, 1.2019, 0.0], [-1.2019, -2.4037, 0.0], [1.8028, 0.6009, 1.9003]], "atoms_A": [["Rh", 4.138, 4.012, 21.265]]}}, "run_times": ["r²SCAN relaxation between two leads, in our DFT code (100 atoms): 15 s on one H200.", "r²SCAN relaxation of a bicrystal and its third vector, in our DFT code, 2 runs (150 atoms): 110 to 371 s each on 32 vCPUs (Intel Xeon).", "r²SCAN relaxation between two leads, in our DFT code, 2 runs (100 to 200 atoms): 632 to 790 s each on 32 vCPUs (Intel Xeon).", "r²SCAN transmission in our DFT code, in which at least one calculation stopped for want of memory (280 atoms): 1,627 s on 32 vCPUs (Intel Xeon).", "r²SCAN transmission in our DFT code (280 atoms): 405 s on one H100.", "PBEsol transmission in our DFT code, 2 runs (140 to 280 atoms): 1,337 to 3,491 s each on 32 vCPUs (Intel Xeon).", "LAK transmission in our DFT code, in which at least one calculation stopped for want of memory: 1,082 s on 32 vCPUs (Intel Xeon).", "LAK transmission in our DFT code (280 atoms): 307 s on one H100.", "r²SCAN transmission in our DFT code, 2 runs (140 atoms): 1,829 to 1,880 s each on 32 vCPUs (Intel Xeon).", "PBEsol transmission in our DFT code (140 atoms): 151 s on one H100.", "LAK transmission in our DFT code, 2 runs (140 atoms): 1,083 to 3,527 s each on 32 vCPUs (AMD EPYC, Intel Xeon).", "r²SCAN relaxation of a bicrystal and its third vector, in our DFT code, 2 runs (75 atoms): 55 to 187 s each on 16 vCPUs (AMD EPYC)."]}